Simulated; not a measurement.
{"formula": "Na2YF6", "space_group": "P-62m", "property": "optical response and colour of a metal", "method": {"name": "r²SCAN", "program": "dft", "known_error": "In our tests on 21 metals, its reflectance near 633 nm missed the measured one by 4 percentage points in the median, but by 19 to 28 in copper, TiN and AuAl₂, and in an earlier test by 38 in VN."}, "notes": ["The spectrum is that of independent particles, without local fields or spin–orbit coupling. The free electrons' damping isn't calculated, but taken as 0.1 eV. The transitions between bands are smeared by 0.1 eV, and their lifetimes, which would smooth peaks and dips, are left out.", "A reflectance is a flat surface's at normal incidence, and the colour is that of its mirror reflection in daylight. They and ε are means over polarisations. The film is free-standing and has that mean ε, and the sunlight is AM1.5G. The sphere is far smaller than the wavelength, and a value for a range is a mean over photon energy.", "These are the figures of the magnetic order that is given, and can change much with that order. The plasma energy and colour can be far off if the moments are false.", "The lowest plasmon is taken as the first energy at which ε₁ rises through zero with an ε₂ under 2, or under 5 if that zero is sharp. The strongest peak of energy loss can lie far higher.", "The remaining notes are on the crystal's structure and ground state.", "r²SCAN can give a metal moments that are too large, or that the real one lacks, and can choose the wrong order."], "caution": "The crystal's structure or ground state is in some doubt; see the notes after the results.", "structure": {"cell": {"a": 5.972, "c": 3.531}, "sites": [["Na", "2c", "1/3", "2/3", 0], ["Y", "1b", 0, 0, 0.5], ["F", "3f", 0.2508, 0, 0], ["F", "3g", 0.6223, 0, 0.5]], "relaxed_in": "r²SCAN", "starting_structure": "a calculated one from the Alexandria database"}, "values": {"unscreened_plasma_energy_of_free_electrons_eV": 0.87, "least_unscreened_plasma_energy_over_polarisations_eV": 0.57, "polarisation_of_plasmon_and_onset": "along c", "lowest_plasmon_eV": 1.58, "interband_onset_eV": null, "width_of_clear_window_above_plasmon_eV": 8.79, "reflectance_percent": {"450 nm": 1, "550 nm": 0, "633 nm": 1, "650 nm": 1}, "permittivity_at_633_nm": {"ε1": 0.97, "ε2": 0.16}, "interband_ε2": {"0.5 eV": 9.8, "0.75 eV": 7.5, "1 eV": 4.7, "1.25 eV": 0.91, "1.5 eV": 0.34, "2 eV": 0.15, "3 eV": 0.01, "5 eV": 0.0}, "colour_CIELAB": {"L*": 5, "a*": 6, "b*": -8, "C*": 10}, "sunlight_absorbed_by_an_opaque_piece_percent": 79, "daylight_through_a_10_nm_film_percent": 99, "width_of_hyperbolic_range_eV": 0.0, "absorption_of_a_small_sphere_in_water_um2_per_um3": {"400 to 700 nm": 1.3, "700 to 1350 nm": 17}, "mean_interband_ε2_from_800_to_2500_nm": 4.4}, "ground_state": {"method": "r²SCAN", "program": "dft", "energy_above_hull_meV_per_atom": 70, "magnetic_order": "ferromagnetic", "kind_of_order_is_decided_in_this_method": false}, "notes_on_the_results": {"notes": ["The free electrons' plasma energy is 0.87 eV (0.6 across c and 1.3 along c). The plasmon is given for light polarised along c, where the crystal conducts best. That polarisation's ε₁ first rises through zero at 0.90 eV, but with an ε₂ of 3.1 that is too damped to count as a plasmon. With such a loss a zero counts only if its width is under a fifth of its energy, and this one's width is 0.36 eV. The lowest zero that is sharp, or has little loss, is the plasmon at 1.58 eV. By axis, the lowest plasmons are: 1.52 eV (a zero at 0.16 eV is too damped) across c and 1.58 eV (a zero at 0.90 eV is too damped) along c.", "Up to 8 eV, the mean ε₂ of the transitions between bands has a local peak of 10 at 0.6 eV. For light polarised along c, the ε₂ of the transitions between bands is already over 1 at 0.3 eV, the lowest energy that is looked at, so no onset is given. But it falls under 1 higher up. Counting only energies below 5 eV, it stays there longest from 1.31 eV, and that stretch ends at 10.37 eV. It stays under 1 from the plasmon up to 10.37 eV, which is a clear window of 8.79 eV.", "At 633 nm, depending on the polarisation, it reflects 0% across c and 3% along c, a contrast of 3 points.", "Between 0.5 and 5 eV, a small sphere of it in water absorbs with its most prominent peak at 1.12 eV, where its cross-section for each volume is 53 μm² per μm³ and ε is −2.8 + 1.5i. The sphere's plasmon needs ε₁ near −3.5 and a small ε₂.", "From 0.3 eV, the lowest energy that is looked at, to 0.70 eV, ε₁ is negative for one polarisation and positive for another, and that is the widest of several such stretches. But to count as hyperbolic it has to be larger in size than ε₂ in both, and no such range is 0.05 eV wide. Within that stretch it comes nearest at 0.30 eV, where ε is 7.7 + 6.5i across c and −9.6 + 17i along c.", "The remaining notes are on the crystal's structure and ground state.", "The magnetic order is undecided, since the lowest states are too close to rank with confidence.", "The crystal's carriers and moments are those of holes in its anions' p bands. A functional without exact exchange spreads such holes too far, and so can a hybrid on the same symmetric structure. A real crystal would probably trap them, on single anions or in bonds between two, and not be a magnetic metal."]}, "run_times": {"this_property": ["r²SCAN single point with independent-particle optics (9 atoms, 1,600 k-points, 77 bands, k·p interpolation between the k-points, spin-polarised): 68 s on 16 vCPUs (Intel Xeon)."]}}